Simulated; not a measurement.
{"formula": "BaIn2O4", "space_group": "P2_1/m", "property": "point defect", "of": {"defect": "Ba vacancy"}, "method": {"name": "HSE06 supercell at one k-point, with the atoms held where r²SCAN left them after a search in PBEsol, and corrected for its size", "program": "VASP 6.6.1, with our DFT code for the band gap and the permittivities, and pydefect 0.10.1 for the correction", "known_error": "This sort of defect wasn't checked systematically, but donors' levels deeper than 0.1 eV were 0.3 eV from measured ones on average, and anion vacancies' 0.5 eV; it binds localised holes less deeply than our study in r²SCAN, by up to 2 eV in the widest gaps."}, "notes": ["Charges from +4 to −2 were calculated, in a supercell of 70 atoms whose images lie 10.2 Å apart. There, at one mean-value k-point, away from Γ, VASP relaxed 49 defect structures with PBEsol, and then, with r²SCAN, the best at each charge that the defect held. A relaxation stops, often at its first step in the second functional, once it is predicted to gain under 4 meV more in the first or 8 meV in the second, and that gain is counted. One that runs out of steps may have up to 50 meV left. The size correction (after Kumagai and Oba) uses a static permittivity of 10.5 to 13.6 by axis.", "At a charge of 0 or above, the vacancy's holes can bond the anions around it in many ways. So further starting structures brought those anions together, or moved one towards the empty site. The most promising new structures, if any, were also relaxed in r²SCAN, and count where it finds them clearly lower. A still lower one isn't ruled out.", "Only the nearest neighbours are listed, so longer bonds may be left out.", "The remaining notes are on the crystal's structure and ground state.", "The gap in r²SCAN is typically 20 to 30% too narrow, by our tests."], "caution": "Some of these results are doubtful; see the notes after them.", "structure": {"cell": {"a": 6.379, "b": 4.352, "c": 8.09, "beta": 101.19}, "sites": [["Ba", "2e", 0.2315, 0.25, 0.4267], ["In", "2e", 0.3457, 0.25, 0.8684], ["In", "2e", 0.8442, 0.25, 0.8883], ["O", "2e", 0.0396, 0.25, 0.6946], ["O", "2e", 0.1454, 0.25, 0.0702], ["O", "2e", 0.5593, 0.25, 0.6895], ["O", "2e", 0.6376, 0.25, 0.0693]], "relaxed_in": "r²SCAN", "starting_structure": "a calculated one from the Open Quantum Materials Database"}, "values": {"host_band_gap_eV": 3.7, "stable_charges": null, "transition_levels": [{"charges": "+3/+1", "above_valence_band_eV": null, "below_conduction_band_eV": null}, {"charges": "+1/-2", "above_valence_band_eV": null, "below_conduction_band_eV": null}]}, "ground_state": {"method": "r²SCAN", "program": "our DFT code", "energy_above_hull_meV_per_atom": 0, "magnetic_order": "none"}, "notes_on_the_results": {"notes": ["VASP then ran HSE06 on five of the defect's structures and on the perfect cell, with the atoms held. Those are the states that were stable in r²SCAN or might become so, and the hybrid hasn't tested any other charge. The valence-band top is the perfect cell's highest level, moved by r²SCAN's step from its k-point to the true top, and the gap of 3.7 eV is HSE06's by our DFT code.", "The study in r²SCAN has these doubts. The closed shell at a charge of 0 came out unstable beside a stable open one, from whose structure it wasn't started. So a lower form or spin of it may have been missed, and its energy and levels aren't settled. There is only a bound on the energy at a charge of +2, so the levels on either side aren't settled. By this method a hole also traps itself in the perfect crystal, by 0.34 eV, so no more than the rest of its depth binds it to the defect. The hybrid ran only on its structures, so a level beside a charge of 0 isn't settled here either.", "As the Fermi level rises through the gap, the defect's charge seems to go from +3 to +1, then −2. (+3/+1) isn't settled: at a charge of +2, a further electron may well be held like the one before it, but this method can't show by how much. Whatever that state's energy, the charges +3 and +1 cross 0.13 eV above the valence-band top and 3.57 eV below the conduction-band bottom. The charge of +1 may not be stable at all, since the state at a charge of +2 may lie lower. (+1/−2) isn't settled, and came out 0.87 eV above the valence-band top and 2.83 eV below the conduction-band bottom. It takes more than one electron at once (negative U), and there the charge 0 lies 0.34 eV higher and −1 lies 0.14 eV higher.", "Counting from the valence-band top, the study from r²SCAN's energies, in the same gap, has (+3/+1) unsettled at 0.05 eV; (+1/−1) unsettled at 0.63 eV; (−1/−2) at 1.12 eV. That study's energy at a charge of −1 isn't plain r²SCAN's, whose self-interaction tends to spread a carrier. The trapped hole's energy is taken from its orbital, as calculated in the same structure without that carrier. Not all of that study's levels are settled.", "At a charge of −2, its 7 nearest O (at first 2.68 to 2.83 Å away) move about 0.15 Å outwards. At a charge of +1, with one unpaired electron and 96% of the atoms' spin on two O, one O atom nearby moves 2.1 Å, and then has 1 O at 1.36 Å. At a charge of +3, with one unpaired electron and 96% of the atoms' spin on two O, one O atom nearby moves 2.0 Å, and then has 1 O at 1.34 Å, and 4 atoms have between them formed 2 O–O bonds of 1.34 to 1.55 Å.", "At a charge of +1, HSE06 leaves a force of 1.6 eV/Å, net of any in the perfect cell, on an atom, so that state might gain up to some tenths of an eV by relaxing. With self-interaction taken out, the study in r²SCAN traps a hole 1.12 eV from the valence-band top, at a charge of −1. Methods can differ by half an eV or more on such a carrier, even on one structure.", "HSE06 often makes so wide a gap too narrow, by a few tenths of an eV or, in the widest, by over 2 eV, so levels may lie further from one edge or both than is given, and one just inside the true gap may be missed."]}, "run_times": {"this_property": ["Our DFT code, r²SCAN single point (14 atoms, 48 k-points): 9 s on 4 vCPUs (AMD EPYC).", "Our DFT code, HSE06 single point with band energies (14 atoms, 50 k-points, bands at 1 k-point): 73 s on 16 vCPUs (AMD EPYC).", "Our DFT code, r²SCAN single point with band energies (14 atoms, 80 k-points, bands at 4 k-points): 11 s on 4 vCPUs (AMD EPYC).", "Our DFT code, r²SCAN DFPT Γ-point phonons, permittivity and Born charges with their ground state (14 atoms, 72 k-points, further k-points of its own for the field's response): 38 s on 16 vCPUs (AMD EPYC).", "pydefect, finite-size charge corrections, 58 runs: 2 to 5 s each on 4 vCPUs, summing to 2.4 min.", "Its runs, timed or not, include those on the perfect crystal, and the semilocal search for the defect's structures."]}}